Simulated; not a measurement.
{"material": "amorphous Ta₈₂Zr₁₀Si₈ oxide", "nominal_atomic_percent": {"O": 70.67, "Si": 2.35, "Ta": 24.05, "Zr": 2.93}, "how_its_cells_were_made": "The learned potential PET-MAD-S 1.6 cooled 6 melts of about 100 atoms (starting temperature 4200 to 4500 K) at 92 to 99 K/ps, with its pressure corrected to DFT's, to 45% of their starting temperature, and then to 300 K in a few ps. VASP, in r²SCAN+rVV10 without spin, then relaxed each glass's atoms and volume at 0 K. Springs kept the hot anions from pairing. So fast a quench leaves more disorder than a real glass has, and the composition may really crystallise or unmix.", "cell": "Number 2 of 6. One cell's values scatter about the glass's.", "atoms_in_the_cell": {"O": 72, "Si": 3, "Ta": 24, "Zr": 3}, "structure": {"method": "A learned potential's quench, last relaxed in r²SCAN+rVV10 by our DFT code.", "cubic_cell_side_angstrom": 11.43, "positions_angstrom": {"O": [[2.8, 1.56, 4.61], [8.0, 4.47, 9.45], [1.74, 4.23, 0.94], [1.99, 9.17, 5.27], [10.22, 0.37, 8.09], [7.69, 0.29, 2.73], [4.51, 3.58, 5.09], [10.67, 6.05, 1.82], [3.98, 2.03, 8.17], [6.76, 5.3, 6.46], [6.03, 0.01, 0.85], [8.72, 4.05, 0.5], [3.22, 0.13, 6.51], [6.54, 5.63, 0.08], [11.31, 8.87, 9.01], [5.58, 1.35, 6.0], [4.4, 4.84, 7.73], [10.98, 8.75, 2.04], [6.4, 8.04, 6.5], [10.75, 2.36, 5.85], [3.18, 8.16, 2.99], [0.2, 7.29, 4.24], [5.48, 3.37, 10.21], [11.04, 2.19, 9.99], [1.58, 6.5, 9.21], [1.76, 9.49, 0.84], [4.29, 10.24, 4.15], [7.09, 10.45, 5.1], [5.22, 10.27, 7.62], [1.78, 6.75, 0.39], [9.98, 4.85, 7.01], [8.3, 6.86, 1.83], [9.64, 10.89, 10.3], [4.43, 9.61, 1.51], [1.4, 6.67, 6.42], [11.09, 5.17, 10.59], [7.88, 2.99, 7.17], [9.28, 7.47, 10.43], [7.87, 1.74, 10.07], [5.48, 6.98, 8.77], [5.37, 1.56, 3.01], [1.27, 3.11, 3.24], [8.91, 0.98, 5.07], [1.55, 0.16, 9.03], [10.34, 11.14, 2.97], [10.68, 7.4, 7.24], [1.7, 10.99, 3.08], [3.8, 3.69, 2.43], [4.2, 10.87, 10.23], [8.33, 9.5, 8.15], [0.25, 0.18, 0.4], [5.87, 8.13, 3.12], [4.52, 6.74, 1.2], [7.09, 3.01, 4.43], [2.15, 3.68, 9.62], [3.95, 8.33, 10.72], [6.33, 8.21, 0.09], [8.38, 6.75, 8.02], [3.79, 5.43, 10.37], [6.15, 5.17, 2.92], [8.78, 8.84, 3.42], [6.8, 2.47, 1.19], [9.43, 6.3, 4.6], [2.58, 9.0, 8.06], [2.27, 5.58, 3.29], [0.8, 0.4, 5.53], [9.88, 10.24, 5.56], [6.88, 10.5, 10.01], [0.44, 4.56, 5.15], [4.06, 6.78, 5.63], [7.61, 0.32, 7.4], [2.15, 3.08, 6.53]], "Si": [[4.56, 9.1, 3.05], [6.5, 1.06, 1.97], [2.24, 4.18, 2.47]], "Ta": [[8.24, 0.07, 9.25], [7.3, 3.33, 10.94], [8.75, 10.62, 3.92], [5.47, 9.99, 11.25], [10.05, 7.36, 3.02], [11.34, 0.49, 9.94], [8.25, 4.87, 7.65], [1.16, 7.8, 8.03], [0.35, 10.47, 1.87], [5.38, 6.47, 6.9], [5.37, 3.44, 3.46], [10.91, 6.03, 5.75], [9.5, 8.11, 8.72], [7.37, 1.84, 5.84], [6.4, 6.7, 1.9], [3.8, 2.05, 6.19], [1.02, 2.68, 5.09], [2.53, 10.84, 4.79], [5.17, 6.71, 10.62], [2.92, 8.07, 0.92], [3.98, 3.72, 9.12], [10.48, 0.47, 6.23], [1.49, 5.13, 10.72], [6.8, 9.87, 6.85]], "Zr": [[2.29, 7.08, 4.59], [9.5, 5.82, 0.24], [3.3, 10.83, 8.45]]}}, "density": {"method": "The volume that VASP's r²SCAN+rVV10 gave after the learned potential's quench.", "known_error": "It was 4% from the measured density (root mean square) in 45 oxide glasses and dense films.", "g_per_cm3": 6.51}, "thermal_conductivity": {"method": "Calculated by the harmonic theory of Allen and Feldman, in r²SCAN+rVV10 without spin, by our plane-wave PAW DFT code. That relaxed the cell's atoms again at its volume, to 0.003 eV/Å, and found its force constants by perturbation theory, at 500 eV and Γ. They were interpolated to 4×4×4 wavevectors, with the long-ranged forces of the Born charges. A mode's diffusivity sums its couplings to the others by the heat flux, and we gave that sum's delta function a Gaussian's standard deviation of 1.1 meV, which is four spacings of the lower half of the modes. The modes have Bose–Einstein statistics, and the structure is frozen at every temperature. Anharmonicity, the long free paths of sound waves, any electrons' heat and a film's interfaces are left out.", "known_error": "It usually reads low, and it failed its check on films. For about 55 bulk oxide glasses at room temperature, it gave a median 0.8 of the measured value, and 0.65 to 1.1 for eight in ten. About a quarter of those were measured as diffusivities, which we multiplied by our own heat capacities. For 19 oxide and nitride films the median was 0.8 too, but that range was 0.5 to 1.6, and it predicted the changes between one laboratory's films no better than assuming none. In–Zn and In–Ga–Zn oxides read 0.45 to 0.75, and no oxide of Hf or Zr could be checked. Other temperatures are nearly unchecked, and the cold values can be much lower still, as Si₃N₄'s was at 100 K.", "cautions": ["Some of these results are doubtful; see the notes after them."], "at_300_k_w_per_m_k": 0.617, "along_x_y_and_z_at_300_k_w_per_m_k": [0.66, 0.592, 0.599], "by_temperature_w_per_m_k": {"100 K": 0.347, "150 K": 0.45, "200 K": 0.522, "250 K": 0.576, "300 K": 0.617, "400 K": 0.674, "500 K": 0.708, "600 K": 0.73}, "notes_on_the_results": {"cautions": ["In this cell, some interpolated modes away from Γ are imaginary, and are left out."]}}, "dielectric_response": {"method": "Perturbation theory in r²SCAN+rVV10 by our DFT code, on a shifted 2×2×2 mesh, with the ions' part from the harmonic modes at Γ. One soft mode can dominate that part in a cell.", "known_error": "These weren't themselves checked against measurements. In 356 oxide cells both constants were a median 2% above those of a method in VASP, whose static constant erred by about 25% against measured oxides. That one was 1.6 to 1.8 times too high for five of nine films with much La or Zr, and only 0.4 to 0.6 of the four highest measured constants, those of Nb₂O₅, SrTa₂O₆, LaLuO₃ and a bismuth borate.", "electronic_dielectric_constant": 3.86, "static_dielectric_constant": 18.1, "mean_born_charges_e": {"O": -2.37, "Si": 4.09, "Ta": 5.88, "Zr": 5.7}}, "run_times": ["r²SCAN+rVV10 relaxation, perturbation theory with a field and Allen–Feldman sums in our DFT code (102 atoms): 611 s on 16 vCPUs (AMD EPYC)."]}